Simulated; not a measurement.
{"formula": "WFe3Ir4", "space_group": "C2/m", "property": "orbital make-up of the electronic states", "method": {"name": "r²SCAN, with Löwdin's projections of the states", "program": "our DFT code", "known_error": "In our tests on 61 crystals, our DFT code and VASP agreed within 0.05 eV on a centre and 1 point on a share nine times in ten, but another choice of orbitals often changes a share by 10 to 60% of itself, and typically moves a centre by 0.1 eV, or by 0.3 for an early metal's d and 0.7 for a metal's p."}, "notes": ["Our DFT code projects the states on free atoms' orbitals, made orthogonal by Löwdin's method, and our own script averages over energy, so counts and shares are approximate.", "A shell's centre is the mean energy of the middle 80% of its filled states, over all its element's atoms, and its marks are the means around their 10% and 90% points. Its count includes its share of the bonds, so a formally empty shell has one too.", "Energies are from the Fermi level, and states are counted down to −12 eV, or −17 for W 5d. A shell may have gaps between its marks, so its centre is a mean and needn't be a level. Weight in a distant band can pull a mark far out, and the centre too.", "Densities of states are of both spins, and are converged to about 5%, except beside narrow peaks and in dips. Those at the Fermi level are averaged over about 0.1 eV, so beside a steep edge they take in its tail.", "The rest of the states lies in shells that aren't named, such as most elements' outer s, or in no orbital, as between the atoms. Most metals' empty p shells aren't projected on, so their neighbours' counts and shares take in part of that weight.", "These states are calculated without spin–orbit coupling, which would split Ir 5d and W 5d.", "The remaining notes are on the crystal's structure and ground state.", "r²SCAN puts the magnetic metals Cr, Fe and Co too low in energy beside many of their compounds, so one that has been made can seem unstable, most of all where that element is among its competing phases.", "r²SCAN can give a metal moments that are too large, or that the real one lacks, and can choose the wrong order."], "structure": {"cell": {"a": 8.201, "b": 3.908, "c": 7.789, "beta": 118.42}, "sites": [["W", "2a", 0, 0, 0], ["Fe", "2c", 0, 0, 0.5], ["Fe", "4i", 0.4983, 0, 0.7494], ["Ir", "4i", 0.2486, 0, 0.8735], ["Ir", "4i", 0.2541, 0, 0.3769]], "relaxed_in": "r²SCAN", "starting_structure": "a calculated one from the Alexandria database"}, "values": {"filled_shells": {"W 5d": {"electrons_per_atom": 4.9, "centre_eV": -3.7, "lower_mark_eV": -6.4, "upper_mark_eV": -0.7}, "Fe 3d": {"electrons_per_atom": 6.5, "centre_eV": -3.44, "lower_mark_eV": -5.6, "upper_mark_eV": -0.9}, "Ir 5d": {"electrons_per_atom": 8.0, "centre_eV": -3.5, "lower_mark_eV": -6.0, "upper_mark_eV": -1.0}}, "states_at_the_fermi_level_per_eV_per_atom": 0.61, "mean_states_per_eV_per_atom_in_ranges_from_the_fermi_level": {"−1.5 to 0 eV": 0.93, "−0.3 to 0 eV": 0.65, "0 to 0.3 eV": 0.63, "0 to 1.5 eV": 0.91}, "shares_at_the_fermi_level_percent": {"Ir 5d": 40, "Fe 3d": 36, "W 5d": 13, "the rest": 10}, "states_at_the_fermi_level_per_eV_per_atom_of_its_element": {"W 5d": 0.64, "Fe 3d": 0.59, "Ir 5d": 0.49}}, "ground_state": {"method": "r²SCAN", "program": "our DFT code", "energy_above_hull_meV_per_atom": 88, "magnetic_order": "ferrimagnetic"}, "notes_on_the_results": {"notes": ["Within 1.5 eV of the Fermi level the density of states, per eV and atom and averaged over about 0.1 eV, is highest (1.58) at +1.30 eV. Within 1.5 eV of the Fermi level it is lowest (0.52) at +0.65 eV."]}, "run_times": {"this_property": ["Our DFT code, r²SCAN single point with density of states (8 atoms, 11×11×11 k-mesh, 19×19×19 k-mesh for the density of states, spin-polarised): 8.8 min on 16 vCPUs (Intel Xeon)."]}}